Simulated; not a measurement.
{"title": "Si₂H₆(g) + H* → SiH₃* + SiH₄(g), at a surface Si atom on H-covered Si₀.₇₅Ge₀.₂₅(001)-2×1, strained to the lattice of Si (−1.0%)", "sort": "exchange with a surface group", "process": "epitaxy on Si₀.₇₅Ge₀.₂₅ from the vapour, or its doping, pretreatment or contamination", "equation": "Si₂H₆(g) + H* → SiH₃* + SiH₄(g)", "surface": "H-covered Si₀.₇₅Ge₀.₂₅(001)-2×1, strained to the lattice of Si (−1.0%): rows of dimers, eight to a cell. Each dangling bond bears H. The site is a surface Si atom. In the equation, * marks a group on the surface.", "molecules": ["disilane"], "series": [{"series": "exchange with a surface group, as the crystal changes (reaction: Si₂H₆(g) + H* → SiH₃* + SiH₄(g); face: (001)-2×1; cover of the other sites: H; strain: that of growth on Si; at a surface Si atom)", "what_changes": "the crystal", "here": "Si₀.₇₅Ge₀.₂₅"}, {"series": "exchange with a surface group, as the reaction changes (crystal: Si₀.₇₅Ge₀.₂₅; face: (001)-2×1; cover of the other sites: H; strain: that of growth on Si; at a surface Si atom)", "what_changes": "the reaction", "here": "Si₂H₆(g) + H* → SiH₃* + SiH₄(g)"}], "method": {"slab": "The slab has 7 atomic layers, and was built, before its strain, at the weighted mean of the r²SCAN+rVV10 lattice constants of Si and Ge. Its atoms are in one fixed random arrangement, apart from the site's, and other arrangements would give other values. Its lowest two layers are held, as is the underside's ending of H. The top's reconstruction and cover were chosen, and weren't tested against others. For this record DFT relaxed all but the 64 held atoms of the slab's 160 (Ge₂₇Si₈₅H₄₈), in a periodic cell of 15.37 by 15.37 Å at 90° (2.36 nm²) that is 27.5 Å high.", "dft": "Plane-wave PAW DFT in our DFT code, with a cutoff of 510 eV (around which the plane waves fade out), the single k-point (0.25, 0.25), Gaussian smearing of 0.02 eV and a dipole correction. Each gas is one molecule in a box, at the same cutoff. Structures were converged on r²SCAN+rVV10's own forces, to 0.03 eV/Å unless a doubt says otherwise, by our optimiser, in which a learned potential only chooses the next point. Each energy is then a single point with a search for lower electronic states, magnetic ones included. The values in HSE06-D3(BJ), rev-vdW-DF2, RPBE and ωB97M-V are such single points on r²SCAN+rVV10's structures, and not those methods' own minima or saddles. RPBE has no dispersion term, so can put a state that dispersion binds, as it does a large adsorbed molecule, far too high.", "search": "Paths were searched with the potential PET-MAD (PET-MAD-S 1.6, learned from r²SCAN without spin), with D3(BJ) added. From 2 choices of reacting atoms it relaxed 144 poses with the bonds half made, tried to climb from 24 of them to saddles, and drove the bonds from 10 other starts, and found 9 paths, repeats included. The choices were of these sorts: the two bonds swap partners; the molecule's Si atom gives one of its own H atoms to the leaving group, and takes the surface's. 3 of the lowest paths were then tried in DFT. The record gives one that runs downhill from the gas if there is one, and otherwise the lowest, preferring those without side reactions. Each saddle has a negative curvature in DFT, and was followed down on both sides. A lower path, or another reaction altogether, may exist. Any barrier between the gas and the path's start wasn't searched for in DFT.", "clusters": "A value “on a cluster” is the slab's in ωB97M-V, plus the named method's less ωB97M-V's on H16GeSi5, which is cut from each structure around the reacting atoms, with H on its 8 cut bonds. A gas is its own cluster. Those runs are our DFT code's, all-electron and scalar-relativistic, with the functionals in x2c-TZVPPall with added diffuse functions, and with no counterpoise correction. CCSD(T) is on restricted Hartree–Fock orbitals, with a frozen core and frozen natural orbitals, in x2c-TZVPPall, and MP2 adds the step to x2c-QZVPPall with diffuse functions, without extrapolating. Whatever the cluster leaves out, such as most of a molecule's binding by dispersion, stays the hybrid's. As a test of the cut, the change from r²SCAN+rVV10 to ωB97M-V in the barrier differs by 0.05 eV between cluster and slab, or 3% of that value.", "zero_point_terms": "They are harmonic, from the vibrations of 14 atoms at and around the reacting bonds, with all the others held. Each is for r²SCAN+rVV10's own states, and needn't suit a method whose value is between others.", "warnings": "The optimiser's points go through the program's interface for dynamics, which can warn of a trajectory's energy whenever the search jumps to an unrelated structure. A real change of electronic state at a given structure shows against its single point, and is then listed as a doubt."}, "known_errors": ["This sort of step hasn't been checked against measurements. Where 17 of our saddles' energies from the gas were set against experiments, mostly for small molecules on silicon and metals, r²SCAN+rVV10 was off by 0.38 eV on average (70% of their mean size), and too low in 16. On the same structures the error was 0.30 eV (55%) in rev-vdW-DF2, 0.28 eV (51%) in RPBE.", "In 94 random steps of this kind, a second search with two to four times the tries found a path more than 0.1 eV lower, or one with no barrier, in 6, where barriers averaged 1.0 eV. Six slower ones hadn't ended, and neither search can find a mechanism that wasn't among its routes.", "On our structures, mostly of non-metals, VASP's single points repeated 133 of r²SCAN+rVV10's barriers to 0.008 eV on average (1% of their mean size), and 159 reaction energies to 0.012 eV (1%). A finer k-mesh moved such values by under 0.01 eV on average (under 1%), and by 0.17 eV at most.", "Energies are electronic ones, extrapolated to no smearing, with no zero-point, thermal or entropy terms and no spin–orbit coupling. They hold for this slab and coverage, and the slab's size wasn't varied for this case."], "reacting_bonds": {"site_and_mechanism": "the molecule's Si atom gives one of its own H atoms to the leaving group, and takes the surface's", "bonds_to_form": ["Si161–Si11", "Si161–H159", "H166–Si162"], "bonds_to_break": ["Si161–Si162", "Si161–H166", "Si11–H159"]}, "outcome": "One saddle was found on the path.", "values": [{"quantity": "barrier", "definition": "The energy of the saddle less that of the adsorbed complex. The path itself starts 0.10 eV above the latter, and no barrier between those two was calculated.", "eV": {"r²SCAN+rVV10": 1.87, "CCSD(T) on a cluster": 2.04, "HSE06-D3(BJ)": 1.9, "rev-vdW-DF2": 1.77, "RPBE": 1.54, "ωB97M-V": 1.94}, "agreement": "The slab's 4 methods with dispersion span 0.17 eV, or 9% of r²SCAN+rVV10's value.", "zero_point_term_to_add_eV": {"r²SCAN+rVV10": -0.05}}, {"quantity": "saddle's energy from the gas", "definition": "The energy of the saddle less that of the reactants apart. It's negative where the saddle lies below the gas's level.", "eV": {"r²SCAN+rVV10": 1.52, "CCSD(T) on a cluster": 1.56, "HSE06-D3(BJ)": 1.36, "rev-vdW-DF2": 1.41, "RPBE": 1.93, "ωB97M-V": 1.44}, "agreement": "The slab's 4 methods with dispersion agree on the sign, and span 0.16 eV, or 11% of r²SCAN+rVV10's value. RPBE, without dispersion, has the same sign as r²SCAN+rVV10.", "zero_point_term_to_add_eV": {"r²SCAN+rVV10": -0.01}}, {"quantity": "reverse barrier", "definition": "The energy of the saddle less that of the path's end.", "eV": {"r²SCAN+rVV10": 1.96, "CCSD(T) on a cluster": 2.11, "HSE06-D3(BJ)": 1.98, "rev-vdW-DF2": 1.89, "RPBE": 1.91, "ωB97M-V": 1.98}, "agreement": "The slab's 4 methods with dispersion span 0.09 eV, or 5% of r²SCAN+rVV10's value.", "zero_point_term_to_add_eV": {"r²SCAN+rVV10": -0.02}}, {"quantity": "largest rise", "definition": "Each method's own largest rise from one state to a later one, between the reactants and the products, among the states that it calculated. In r²SCAN+rVV10 it's from the adsorbed complex to the saddle.", "eV": {"r²SCAN+rVV10": 1.87, "CCSD(T) on a cluster": 2.04, "HSE06-D3(BJ)": 1.9, "rev-vdW-DF2": 1.77, "RPBE": 1.93, "ωB97M-V": 1.94}, "agreement": "The slab's 4 methods with dispersion span 0.17 eV, or 9% of r²SCAN+rVV10's value.", "zero_point_term_to_add_eV": {"r²SCAN+rVV10": -0.05}}, {"quantity": "adsorption energy", "definition": "The energy of the adsorbed complex less that of the reactants apart. It's negative where the gas binds, before it reacts. Only places near the reacting sites were searched.", "eV": {"r²SCAN+rVV10": -0.35, "CCSD(T) on a cluster": -0.48, "HSE06-D3(BJ)": -0.55, "rev-vdW-DF2": -0.35, "RPBE": 0.39, "ωB97M-V": -0.5}, "agreement": "The slab's 4 methods with dispersion agree on the sign, and span 0.20 eV, or 57% of r²SCAN+rVV10's value. RPBE, without dispersion, has the opposite sign to r²SCAN+rVV10.", "zero_point_term_to_add_eV": {"r²SCAN+rVV10": 0.04}}, {"quantity": "reaction energy", "definition": "The energy of the products apart less that of the reactants apart. It's negative where the step releases energy. The surface after was relaxed from this path's end, and may not be in its lowest form.", "eV": {"r²SCAN+rVV10": -0.29, "CCSD(T) on a cluster": -0.34, "HSE06-D3(BJ)": -0.4, "rev-vdW-DF2": -0.32, "RPBE": -0.11, "ωB97M-V": -0.33}, "agreement": "The slab's 4 methods with dispersion agree on the sign, and span 0.11 eV, or 38% of r²SCAN+rVV10's value. RPBE, without dispersion, has the same sign as r²SCAN+rVV10.", "zero_point_term_to_add_eV": {"r²SCAN+rVV10": -0.01}}, {"quantity": "reaction energy before anything leaves", "definition": "The energy of the path's end less that of the reactants apart.", "eV": {"r²SCAN+rVV10": -0.44, "CCSD(T) on a cluster": -0.55, "HSE06-D3(BJ)": -0.62, "rev-vdW-DF2": -0.47, "RPBE": 0.02, "ωB97M-V": -0.54}, "agreement": "The slab's 4 methods with dispersion agree on the sign, and span 0.18 eV, or 41% of r²SCAN+rVV10's value.", "zero_point_term_to_add_eV": {"r²SCAN+rVV10": 0.02}}, {"quantity": "desorption energy of what leaves", "definition": "The energy of the products apart less that of the path's end. It includes the surface's relaxation afterwards, and no barrier to it was searched for.", "eV": {"r²SCAN+rVV10": 0.15, "CCSD(T) on a cluster": 0.21, "HSE06-D3(BJ)": 0.23, "rev-vdW-DF2": 0.15, "RPBE": -0.13, "ωB97M-V": 0.21}, "agreement": "The slab's 4 methods with dispersion agree on the sign, and span 0.08 eV, or 53% of r²SCAN+rVV10's value. RPBE, without dispersion, has the opposite sign to r²SCAN+rVV10.", "zero_point_term_to_add_eV": {"r²SCAN+rVV10": -0.03}}], "rate_constants": {"about": "log₁₀ of rates in s⁻¹ over one saddle at one site, by harmonic transition-state theory. Each takes its method's energies, and r²SCAN+rVV10's quantum vibrations of the atoms that the zero-point terms cover, with those under 50 cm⁻¹ raised to that. The spread is that of the methods with dispersion. It isn't the whole error, since tunnelling, other paths, anharmonic motion and the other atoms' entropy are left out. None is given where a barrier is too low for the theory, or from a molecule that the method binds by under 3kT. They haven't been checked against measurements, and aren't rates of growth or etching.", "tables": [{"of": "From the gas over the saddle. It's for a free site and an ideal gas at 1 Torr, and holds while adsorbed molecules mostly desorb again. None is given where they would mostly fill the site.", "rates": [{"celsius": 400, "log10_per_second": {"r²SCAN+rVV10": -9.5, "CCSD(T) on a cluster": -9.7, "HSE06-D3(BJ)": -8.2, "rev-vdW-DF2": -8.7, "RPBE": -12.5, "ωB97M-V": -8.9}, "spread_in_decades": 1.5}, {"celsius": 600, "log10_per_second": {"r²SCAN+rVV10": -6.7, "CCSD(T) on a cluster": -6.9, "HSE06-D3(BJ)": -5.7, "rev-vdW-DF2": -6.1, "RPBE": -9.0, "ωB97M-V": -6.2}, "spread_in_decades": 1.2}, {"celsius": 800, "log10_per_second": {"r²SCAN+rVV10": -4.9, "CCSD(T) on a cluster": -5.1, "HSE06-D3(BJ)": -4.1, "rev-vdW-DF2": -4.4, "RPBE": -6.8, "ωB97M-V": -4.5}, "spread_in_decades": 1.0}, {"celsius": 1000, "log10_per_second": {"r²SCAN+rVV10": -3.6, "CCSD(T) on a cluster": -3.8, "HSE06-D3(BJ)": -3.0, "rev-vdW-DF2": -3.2, "RPBE": -5.3, "ωB97M-V": -3.3}, "spread_in_decades": 0.8}]}, {"of": "From the adsorbed complex over the saddle. The molecule can desorb instead, so this doesn't rank gases by how readily they react.", "rates": [{"celsius": 400, "log10_per_second": {"r²SCAN+rVV10": -1.1, "CCSD(T) on a cluster": -2.4, "HSE06-D3(BJ)": -1.4, "rev-vdW-DF2": -0.4, "RPBE": null, "ωB97M-V": -1.7}, "spread_in_decades": 2.0}, {"celsius": 600, "log10_per_second": {"r²SCAN+rVV10": 2.0, "CCSD(T) on a cluster": 1.0, "HSE06-D3(BJ)": 1.8, "rev-vdW-DF2": 2.6, "RPBE": null, "ωB97M-V": 1.6}, "spread_in_decades": 1.6}, {"celsius": 800, "log10_per_second": {"r²SCAN+rVV10": 4.0, "CCSD(T) on a cluster": 3.2, "HSE06-D3(BJ)": 3.8, "rev-vdW-DF2": 4.5, "RPBE": null, "ωB97M-V": 3.7}, "spread_in_decades": 1.3}, {"celsius": 1000, "log10_per_second": {"r²SCAN+rVV10": null, "CCSD(T) on a cluster": 4.7, "HSE06-D3(BJ)": 5.2, "rev-vdW-DF2": null, "RPBE": null, "ωB97M-V": 5.1}}]}, {"of": "Backwards from the path's end over the saddle. The molecule can desorb instead, so this doesn't rank gases by how readily they react.", "rates": [{"celsius": 400, "log10_per_second": {"r²SCAN+rVV10": null, "CCSD(T) on a cluster": -4.8, "HSE06-D3(BJ)": -3.9, "rev-vdW-DF2": null, "RPBE": null, "ωB97M-V": -3.9}}]}]}, "states": {"about": "All of these are r²SCAN+rVV10's, unless a key names another method. An atom's number is its place in the cell, and a bonded neighbour is any atom within about 1.3 times the sum of the covalent radii, which at a saddle can be a mere contact. Energies count from the surface before the step, with any arriving gas far away. An imaginary wavenumber is from DFT's curvature along a direction that the optimiser's model gave, so its size is a lower limit. Stiff vibrations are the harmonic ones above 1300 cm⁻¹, of the atoms around the reacting bonds alone. Bader's charges are left out where their basins were doubtful, and on a slab with covalent bonds between like atoms, where their signs can mislead. Löwdin's are on another scale, and are too positive by the electrons that their orbitals miss, as their mean shows. A slab's gap and edges are those of the whole thin slab at its k-points, surface states and underside included, so they aren't the material's own. Those points omit Γ, so they can overstate even the slab's gap, and serve only to compare states. Where a molecule has no bound empty level, its LUMO is a state of its box. The dipole is the whole cell's, and is positive where its positive end is on top.", "in_order": [{"state": "the surface before the step", "is": "a minimum", "lengths_Å": {"Si11–H159": 1.49}, "stiff_vibrations_per_cm": [2156, 2162], "bonded_neighbours_Å": {"Si11": "H159 1.49, Si27 2.34, Si12 2.40, Ge23 2.38", "H159": "Si11 1.49"}, "loewdin_charges_e": {"Si11": 0.17, "H159": -0.04, "mean of all atoms": 0.04}, "gap_eV": {"r²SCAN+rVV10": 1.97, "HSE06-D3(BJ)": 2.42}, "band_edges_from_the_vacuum_eV": {"r²SCAN+rVV10": {"highest_filled": -5.23, "lowest_empty": -3.26}, "HSE06-D3(BJ)": {"highest_filled": -5.46, "lowest_empty": -3.04}}, "dipole_e_Å": 0.23}, {"state": "the arriving gas", "is": "a molecule of Si₂H₆", "lengths_Å": {"H166–Si162": 3.17, "Si161–Si162": 2.34, "Si161–H166": 1.48}, "stiff_vibrations_per_cm": [2209, 2214, 2215, 2216, 2224, 2225], "bonded_neighbours_Å": {"Si161": "H166 1.48, H167 1.48, H168 1.48, Si162 2.34", "Si162": "H165 1.48, H164 1.48, H163 1.48, Si161 2.34", "H166": "Si161 1.48"}, "loewdin_charges_e": {"Si161": 0.4, "Si162": 0.4, "H166": -0.07, "mean of all atoms": 0.05}, "homo_lumo_gap_eV": {"r²SCAN+rVV10": 7.19, "HSE06-D3(BJ)": 7.45}}, {"state": "the adsorbed complex", "is": "a minimum off the path, the lowest that was found with the gas whole, which may lie at another site", "energy_eV": -0.35, "lengths_Å": {"H166–Si162": 3.19, "Si161–Si162": 2.35, "Si161–H166": 1.49, "Si161–H154": 2.81, "Si162–H154": 2.82}, "stiff_vibrations_per_cm": [2147, 2159, 2184, 2194, 2203, 2208, 2210, 2216], "bonded_neighbours_Å": {"H154": "Si10 1.49", "Si161": "H167 1.49, H166 1.49, H168 1.49, Si162 2.35", "Si162": "H163 1.49, H165 1.49, H164 1.49, Si161 2.35", "H166": "Si161 1.49"}, "loewdin_charges_e": {"H154": -0.07, "Si161": 0.37, "Si162": 0.37, "H166": -0.06, "mean of all atoms": 0.04}, "gap_eV": {"r²SCAN+rVV10": 1.97, "HSE06-D3(BJ)": 2.42}, "dipole_e_Å": 0.21}, {"state": "the path's start", "is": "a minimum", "energy_eV": -0.25, "lengths_Å": {"Si161–Si11": 4.76, "Si161–H159": 3.9, "H166–Si162": 3.16, "Si161–Si162": 2.34, "Si161–H166": 1.49, "Si11–H159": 1.49}}, {"state": "the saddle", "is": "a saddle", "energy_eV": 1.52, "lengths_Å": {"Si161–Si11": 3.18, "Si161–H159": 2.34, "H166–Si162": 1.6, "Si161–Si162": 2.52, "Si161–H166": 1.76, "Si11–H159": 1.5}, "angles_deg": {"Si162–Si161–Si11": 149, "H166–Si161–Si11": 172, "H159–Si11–Si161": 44, "Si162–Si161–H159": 175, "H166–Si161–H159": 146, "Si11–H159–Si161": 110, "Si161–Si162–H166": 44, "Si161–H166–Si162": 97}, "imaginary_wavenumber_per_cm": 39, "bonded_neighbours_Å": {"Si11": "H159 1.50, Si27 2.34, Si12 2.40, Ge23 2.39", "H159": "Si11 1.50", "Si161": "H167 1.50, H168 1.50, H166 1.76, Si162 2.52", "Si162": "H165 1.48, H163 1.48, H164 1.49, H166 1.60, Si161 2.52", "H166": "Si162 1.60, Si161 1.76"}, "loewdin_charges_e": {"Si11": 0.18, "H159": -0.05, "Si161": 0.1, "Si162": 0.6, "H166": 0.01, "mean of all atoms": 0.04}, "gap_eV": {"r²SCAN+rVV10": 1.95, "HSE06-D3(BJ)": 2.4}, "dipole_e_Å": 0.31}, {"state": "the path's end", "is": "a minimum", "energy_eV": -0.44, "lengths_Å": {"Si161–Si11": 2.33, "Si161–H159": 1.49, "H166–Si162": 1.48, "Si161–Si162": 5.58, "Si161–H166": 5.47, "Si11–H159": 3.17}, "stiff_vibrations_per_cm": [2152, 2200, 2210, 2211, 2230, 2236, 2241, 2245], "bonded_neighbours_Å": {"Si11": "Si161 2.33, Si27 2.34, Si12 2.40, Ge23 2.39", "H159": "Si161 1.49", "Si161": "H159 1.49, H168 1.49, H167 1.49, Si11 2.33", "Si162": "H165 1.48, H166 1.48, H164 1.48, H163 1.48", "H166": "Si162 1.48"}, "loewdin_charges_e": {"Si11": 0.03, "H159": -0.06, "Si161": 0.41, "Si162": 0.55, "H166": -0.08, "mean of all atoms": 0.04}, "gap_eV": {"r²SCAN+rVV10": 1.96, "HSE06-D3(BJ)": 2.41}, "dipole_e_Å": 0.24}, {"state": "the surface after the step", "is": "a minimum", "lengths_Å": {"Si161–Si11": 2.33, "Si161–H159": 1.49, "Si11–H159": 3.17}, "stiff_vibrations_per_cm": [2153, 2199, 2210, 2211], "bonded_neighbours_Å": {"Si11": "Si161 2.33, Si27 2.34, Si12 2.40, Ge23 2.39", "H159": "Si161 1.49", "Si161": "H168 1.49, H159 1.49, H167 1.49, Si11 2.33"}, "loewdin_charges_e": {"Si11": 0.03, "H159": -0.07, "Si161": 0.41, "mean of all atoms": 0.04}, "gap_eV": {"r²SCAN+rVV10": 1.96, "HSE06-D3(BJ)": 2.41}, "band_edges_from_the_vacuum_eV": {"r²SCAN+rVV10": {"highest_filled": -5.23, "lowest_empty": -3.27}, "HSE06-D3(BJ)": {"highest_filled": -5.46, "lowest_empty": -3.05}}, "dipole_e_Å": 0.22}, {"state": "the leaving gas", "is": "a molecule of SiH₄", "lengths_Å": {"H166–Si162": 1.48}, "stiff_vibrations_per_cm": [2237, 2242, 2243, 2243], "bonded_neighbours_Å": {"Si162": "H166 1.48, H164 1.48, H165 1.48, H163 1.48", "H166": "Si162 1.48"}, "loewdin_charges_e": {"Si162": 0.56, "H166": -0.08, "mean of all atoms": 0.05}, "homo_lumo_gap_eV": {"r²SCAN+rVV10": 8.81, "HSE06-D3(BJ)": 9.02}}]}, "structures": {"about": "Positions in Å of the reacting groups and the atoms that hold them, with the vacuum along +z. The slab is periodic in its plane, so two bonded atoms may be printed a cell apart. The minima and saddles are r²SCAN+rVV10's.", "the path's start": "Si11 8.45 7.74 15.18; Si12 10.85 7.70 15.15; Ge23 7.80 5.80 13.96; Si27 7.84 9.62 13.92; H159 7.91 7.76 16.58; Si161 9.31 10.49 18.98; Si162 10.04 12.71 18.92; H163 9.56 13.40 17.70; H164 9.51 13.43 20.10; H165 11.52 12.78 18.95; H166 9.84 9.83 20.20; H167 7.82 10.43 19.03; H168 9.77 9.72 17.79", "the saddle": "Si11 8.46 7.73 15.17; Si12 10.86 7.68 15.15; Ge23 7.80 5.79 13.94; Si27 7.83 9.63 13.95; H159 7.88 7.64 16.55; Si161 8.92 9.18 17.96; Si162 10.11 10.97 19.29; H163 9.62 12.10 18.47; H164 10.09 11.42 20.71; H165 11.48 10.50 18.98; H166 9.06 9.81 19.60; H167 7.47 9.36 18.29; H168 9.24 7.90 18.68", "the path's end": "Si11 8.44 7.74 15.19; Si12 10.85 7.70 15.14; Ge23 7.80 5.80 13.96; Si27 7.84 9.61 13.91; H159 7.96 6.55 18.08; Si161 7.60 7.79 17.36; Si162 9.22 12.91 18.86; H163 9.70 13.51 17.59; H164 9.83 13.63 20.00; H165 9.61 11.49 18.91; H166 7.74 13.03 18.94; H167 6.12 7.91 17.32; H168 8.15 8.95 18.11"}, "run_times": ["relaxations with the learned potential PET-MAD and D3(BJ) (160 atoms): 39 s on 8 vCPUs (AMD EPYC).", "search for the step's paths with the learned potential PET-MAD and D3(BJ) (168 atoms): 7,530 s on 16 vCPUs (AMD EPYC).", "r²SCAN+rVV10 relaxation in our DFT code, with the learned potential PET-MAD choosing the steps, 5 runs (160 to 168 atoms): 57 to 119 s each on 16 vCPUs (AMD EPYC, Intel Xeon).", "r²SCAN+rVV10 single point in our DFT code, with a search for lower electronic states, 8 runs (160 to 168 atoms): 108 to 345 s each on 16 vCPUs (AMD EPYC, Intel Xeon).", "r²SCAN+rVV10 relaxation of a molecule in our DFT code, with the learned potential PET-MAD choosing the steps, 2 runs (5 to 8 atoms): 16 to 21 s each on 8 vCPUs (AMD EPYC).", "r²SCAN+rVV10 single point of a molecule in our DFT code, with a search for lower electronic states, 2 runs (5 to 8 atoms): 25 to 47 s each on 8 vCPUs (AMD EPYC, Intel Xeon).", "r²SCAN+rVV10 search for saddles and their ends in our DFT code, with the learned potential PET-MAD choosing the steps (168 atoms): 1,637 s on 16 vCPUs (AMD EPYC).", "rev-vdW-DF2 single point of a molecule in our DFT code, with a search for lower electronic states, 2 runs (5 to 8 atoms): 11 to 18 s each on 8 vCPUs (AMD EPYC, Intel Xeon).", "RPBE single point of a molecule in our DFT code, with a search for lower electronic states, 2 runs (5 to 8 atoms): 6 to 12 s each on 8 vCPUs (AMD EPYC, Intel Xeon).", "HSE06-D3(BJ) single point of a molecule in our DFT code, with a search for lower electronic states, 2 runs (5 to 8 atoms): 13 to 20 s each on 8 vCPUs (AMD EPYC, Intel Xeon).", "ωB97M-V single point of a molecule in our DFT code, with a search for lower electronic states, 2 runs (5 to 8 atoms): 54 to 94 s each on 8 vCPUs (AMD EPYC, Intel Xeon).", "rev-vdW-DF2 single point in our DFT code, with a search for lower electronic states (160 atoms): 71 s on 16 vCPUs (AMD EPYC).", "RPBE single point in our DFT code, with a search for lower electronic states (160 atoms): 63 s on 16 vCPUs (AMD EPYC).", "HSE06-D3(BJ) single point in our DFT code, with a search for lower electronic states (160 atoms): 27 s on one H200.", "ωB97M-V single point in our DFT code, with a search for lower electronic states (160 atoms): 88 s on one H200.", "rev-vdW-DF2 single points on 4 structures in our DFT code, with a search for lower electronic states (168 atoms): 367 s on 16 vCPUs (AMD EPYC).", "RPBE single points on 4 structures in our DFT code, with a search for lower electronic states (168 atoms): 257 s on 16 vCPUs (AMD EPYC).", "HSE06-D3(BJ) single points on 4 structures in our DFT code, with a search for lower electronic states (168 atoms): 108 s on one H200.", "ωB97M-V single points on 4 structures in our DFT code, with a search for lower electronic states (168 atoms): 333 s on one H200.", "r²SCAN+rVV10 force constants by finite differences in our DFT code, 5 runs (160 to 168 atoms): 455 to 2,238 s each on 16 vCPUs (AMD EPYC, Intel Xeon).", "r²SCAN+rVV10 force constants by finite differences in our DFT code, 2 runs (5 to 8 atoms): 80 to 158 s each on 8 vCPUs (AMD EPYC, Intel Xeon).", "single points of a molecule or a capped cluster in HSE06-D3(BJ), ωB97M-V, r²SCAN+rVV10, in a triple-zeta basis, in our DFT code, 7 runs (5 to 22 atoms): 5 to 23 s each on 8 vCPUs (AMD EPYC).", "CCSD(T) of a molecule or a capped cluster in a triple-zeta basis, with MP2 in a quadruple-zeta one, in our DFT code, 3 runs (5 to 14 atoms): 6 to 32 s each on 8 vCPUs (AMD EPYC).", "CCSD(T) of a molecule or a capped cluster in a triple-zeta basis, with MP2 in a quadruple-zeta one, in our DFT code, 4 runs (17 to 22 atoms): 58 to 225 s each on 16 vCPUs (AMD EPYC, Intel Xeon)."]}